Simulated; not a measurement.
{"formula": "YCuGe2", "space_group": "P2_1/m", "property": "plasma frequency and Fermi velocity", "method": {"name": "r²SCAN", "program": "The DFT code and BoltzTraP2 26.3.1", "known_error": "In our tests on 28 metals, its plasma frequencies missed the measured ones by 13% in the median and were mostly too high, most of all in the magnets Fe and FeSn, at 1.7 and 2.6 times the measured."}, "notes": ["The sums over the Fermi surface are at 300 K, without spin–orbit coupling. The plasma frequency is Drude's, unscreened. All electrons are taken to have one mean free path λ, which isn't calculated. Correlations that make electrons heavier are left out."], "caution": "Some of these results are doubtful; see the notes after them.", "values": {"plasma_frequency_eV": 2.52, "rms_fermi_velocity_1e5_m_per_s": 5.73, "resistivity_times_mean_free_path_1e-16_ohm_m2": 48.0, "lowest_plasma_frequency_eV": 2.03, "highest_plasma_frequency_eV": 2.73, "resistivity_times_mean_free_path_along_best_axis_1e-16_ohm_m2": 39.2, "resistivity_times_mean_free_path_along_worst_axis_1e-16_ohm_m2": 73.6}, "structure": {"cell": {"a": 4.226, "b": 4.132, "c": 8.704, "beta": 103.28}, "sites": [["Y", "2e", 0.1199, 0.25, 0.2187], ["Cu", "2e", 0.8079, 0.25, 0.4969], ["Ge", "2e", 0.3744, 0.25, 0.6456], ["Ge", "2e", 0.3719, 0.25, 0.9324]], "relaxed_in": "r²SCAN", "starting_structure": "a calculated one from the Alexandria database"}, "ground_state": {"method": "r²SCAN", "program": "dft", "energy_above_hull_meV_per_atom": 64, "magnetic_order": "none"}, "notes_on_the_results": {"notes": ["The plasma frequency is 2.73 eV along b, 2.72 at 11° from the normal to the ab plane and 2.03 at 11° from a, with a root mean square of 2.52. On their own k-mesh, these sums have 0.14 states per eV and atom at the Fermi level.", "The resistivity times λ is 39.2 × 10⁻¹⁶ Ω m² along b, 42.6 at 9° from the normal to the ab plane and 73.6 at 9° from a, with a harmonic mean of 48.0.", "A check of the slopes at some points suggests that the interpolation makes the plasma frequency about 4% too low.", "The remaining notes are on the crystal's structure and ground state.", "Another structure of this formula, one built by analogy in space group Cmcm, lies 15 meV per atom below the crystal."]}, "run_times": {"this_property": ["r²SCAN single point with band energies, 24 runs (8 atoms, 324 k-points): from 9 s (bands at 148 k-points) to 31 s (bands at 1,776 k-points) on 16 vCPUs, summing to 8.8 min.", "BoltzTraP2, band interpolation and Boltzmann transport, 4 runs (8 atoms, 4 bands): from 5 s (148 irreducible k-points) to 49 s (2,860 irreducible k-points) on 4 vCPUs (AMD EPYC), summing to 70 s.", "BoltzTraP2, band interpolation and Boltzmann transport, 2 runs (8 atoms, 4 bands): 2.3 min (7,613 irreducible k-points) and 14 min (15,990 irreducible k-points) on 32 vCPUs (Intel Xeon).", "Together these used 11 vCPU-hours."]}}